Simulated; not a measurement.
{"formula": "C2H6ONCl", "space_group": "P2_1/m", "property": "effective masses", "method": {"name": "r²SCAN+rVV10 without spin–orbit coupling or phonons, as the bare bands' conductivity masses, averaged over each edge's carriers at 300 K", "program": "The DFT code and BoltzTraP2 26.3.1"}, "notes": ["A carrier's mass is the harmonic mean over directions.", "The distance to the next band is the least at one k-point, among the states within 0.1 eV of the edge.", "Coordinates of k are in the reciprocal axes of the conventional cell.", "The remaining notes are on the crystal's structure and ground state.", "In a crystal of molecules, the gap in r²SCAN+rVV10 was typically 35 to 45% narrower than by G₀W₀ in our tests."], "structure": {"cell": {"a": 5.818, "b": 6.069, "c": 6.217, "beta": 103.84}, "sites": [["C", "2e", 0.1467, 0.25, 0.0353], ["C", "2e", 0.3176, 0.25, 0.8938], ["H", "2e", 0.0871, 0.25, 0.3403], ["H", "2e", 0.3892, 0.25, 0.3285], ["H", "2e", 0.4989, 0.25, 0.9934], ["H", "2e", 0.8783, 0.25, 0.7792], ["H", "4f", 0.2866, 0.1048, 0.7859], ["O", "2e", 0.9197, 0.25, 0.9483], ["N", "2e", 0.2131, 0.25, 0.2495], ["Cl", "2e", 0.7665, 0.25, 0.4701]], "relaxed_in": "r²SCAN+rVV10", "starting_structure": "a measured one from the Crystallography Open Database"}, "values": {"electron_mass_mₑ": 3.1, "electron_masses_by_direction_mₑ": {"along c": 2.2, "along b": 2.2, "normal to the bc plane": 16}, "electron_density_of_states_mass_mₑ": 5.3, "effective_density_of_conduction_states_at_300_K_per_cm3": 3.1e+20, "conduction_bottom_at": "near k = (0, 0.3, 0)", "distance_to_the_next_conduction_band_eV": 0.04, "hole_mass_mₑ": 4.2, "hole_masses_by_direction_mₑ": {"along b": 2.1, "at 18° from [10−1]": 6.1, "at 14° from [101]": 16}, "hole_density_of_states_mass_mₑ": 4.7, "effective_density_of_valence_states_at_300_K_per_cm3": 2.6e+20, "valence_top_at": "zone-boundary point k = (0, 0, 0.5)", "distance_to_the_next_valence_band_eV": 0.16}, "ground_state": {"method": "r²SCAN+rVV10", "program": "dft", "energy_above_hull_meV_per_atom": 119, "magnetic_order": "none"}, "notes_on_the_results": {"notes": ["The remaining notes are on the crystal's structure and ground state.", "Its volume ends 7% smaller and its cell's b ends 6% shorter than in the measured structure from which it began. The calculation leaves out thermal and zero-point expansion."], "on_the_method": {"known_error": "We have no test on crystals of molecules or on bands as narrow as its electrons' and holes', whose masses depend strongly on the functional, and whose real carriers often hop as small polarons."}}, "run_times": {"this_property": ["r²SCAN+rVV10 single point with band energies, 5 runs (22 atoms, 40 k-points): from 6 s (bands at 87 k-points) to 10 s (bands at 320 k-points) on 16 vCPUs (AMD EPYC), summing to 43 s.", "BoltzTraP2, band interpolation and Boltzmann transport (22 atoms, 6 bands, 593 irreducible k-points): 9 s on 4 vCPUs (AMD EPYC).", "Together these used 12 vCPU-minutes."]}}